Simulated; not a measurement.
{"formula": "Ag5CuBr8", "space_group": "I-4", "property": "orbital make-up of the electronic states", "method": {"name": "r²SCAN+U+rVV10 (U = 3 eV on Cu), with Löwdin's projections of the states", "program": "our DFT code", "known_error": "In our tests on eleven compounds of Cr to Ni, VASP's U, which acts on other orbitals than our DFT code's, gave the d states 1 to 9 points more of the valence edge, in one made the lowest empty state another band's, and moved the d states' centre up by up to 0.4 eV and the anion's p down by up to 0.6 in the five where those were compared, while another choice of orbitals often changes a share by 10 to 60% of itself."}, "notes": ["Our DFT code projects the states on free atoms' orbitals, made orthogonal by Löwdin's method, and our own script averages over energy, so counts and shares are approximate.", "A shell's centre is the mean energy of the middle 80% of its filled states, over all its element's atoms, and its marks are the means around their 10% and 90% points. Its count includes its share of the bonds, so a formally empty shell has one too.", "Energies are from the Fermi level, and states are counted down to −12 eV, or −17 for Br 4p. A shell may have gaps between its marks, so its centre is a mean and needn't be a level. Weight in a distant band can pull a mark far out, and the centre too.", "The U lowers the filled states of the shell that it acts on and raises the empty ones, so these figures depend on its size.", "Densities of states are of both spins, and are converged to about 5%, except beside narrow peaks and in dips. Those at the Fermi level are averaged over about 0.1 eV, so beside a steep edge they take in its tail.", "The rest of the states lies in shells that aren't named, such as most elements' outer s, or in no orbital, as between the atoms. Most metals' empty p shells aren't projected on, so their neighbours' counts and shares take in part of that weight.", "These states are calculated without spin–orbit coupling, which would split Br 4p.", "The remaining notes are on the crystal's structure and ground state.", "r²SCAN+U+rVV10 can choose the wrong magnetic order, or give one to a crystal that really has none."], "caution": "The crystal's structure or ground state is in some doubt; see the notes after the results.", "values": {"filled_shells": {"Ag 4d": {"electrons_per_atom": 9.8, "centre_eV": -2.85, "lower_mark_eV": -4.2, "upper_mark_eV": -1.2}, "Cu 3d": {"electrons_per_atom": 9.6, "centre_eV": -3.08, "lower_mark_eV": -4.5, "upper_mark_eV": -1.5}, "Br 4p": {"electrons_per_atom": 5.5, "centre_eV": -2.76, "lower_mark_eV": -4.7, "upper_mark_eV": -0.6}}, "states_at_the_fermi_level_per_eV_per_atom": 0.82, "mean_states_per_eV_per_atom_in_ranges_from_the_fermi_level": {"−1.5 to 0 eV": 0.98, "−0.3 to 0 eV": 0.64, "0 to 0.3 eV": 0.48, "0 to 1.5 eV": 0.096}, "shares_at_the_fermi_level_percent": {"Br 4p": 59, "Ag 4d": 28, "Cu 3d": 12, "the rest": 2}, "states_at_the_fermi_level_per_eV_per_atom_of_its_element": {"Ag 4d": 0.63, "Cu 3d": 1.35, "Br 4p": 0.84}}, "structure": {"cell": {"a": 9.301, "c": 8.274}, "sites": [["Ag", "2a", 0, 0, 0], ["Ag", "8g", 0.2322, 0.257, 0.6124], ["Cu", "2c", 0, 0.5, 0.25], ["Br", "8g", 0.0352, 0.2568, 0.3558], ["Br", "8g", 0.0499, 0.2635, 0.8745]], "relaxed_in": "r²SCAN+U+rVV10 (U = 3 eV on Cu)", "starting_structure": "a calculated one from the Alexandria database"}, "ground_state": {"method": "r²SCAN+U+rVV10", "program": "our DFT code", "energy_above_hull_meV_per_atom": 37, "magnetic_order": "ferromagnetic", "kind_of_order_is_decided_in_this_method": false}, "notes_on_the_results": {"notes": ["Within 1.5 eV of the Fermi level the density of states, per eV and atom and averaged over about 0.1 eV, is highest (1.34) at −1.15 eV. Within 1.5 eV of the Fermi level it is lowest (0.000) at +1.25 eV.", "The remaining notes are on the crystal's structure and ground state.", "The magnetic order is undecided, since the lowest states are too close to rank with confidence.", "The electrons with a U may settle in several states, and this is the lowest that a search found in this cell.", "The ground state's Fermi level lies about 0.3 eV below a gap of about 2.0 eV, with 2 holes between them for every 14 atoms.", "The crystal comes out as a metal with its U, which suits insulators: a U favours moments, and an order of charges or orbitals that would open a gap can be missed."]}, "run_times": {"this_property": ["Our DFT code, r²SCAN+U+rVV10 single point with density of states (14 atoms, 6×6×6 k-mesh, 11×11×11 k-mesh for the density of states, spin-polarised): 2.4 min on 16 vCPUs (AMD EPYC)."]}}